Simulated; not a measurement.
{"formula": "CaYCuTe2S", "space_group": "Cmcm", "property": "band gap", "method": {"name": "HSE06, without phonons or spin–orbit coupling, but for the values that name the coupling", "program": "dft", "known_error": "In our tests on 80 compounds of Cu or Ag, HSE06 missed the measured gap by 0.35 eV on average, and was usually too narrow."}, "notes": ["The change that spin–orbit coupling makes to the gap is from HSE06 made self-consistent with it.", "Coordinates of k are in the reciprocal axes of the conventional cell."], "values": {"band_gap_eV": 1.18, "gap_type": "indirect", "valence_top_at": "Γ", "conduction_bottom_at": "zone-boundary point k = (0, 1, 0)", "least_direct_gap_eV": 1.65, "least_direct_gap_at": "zone-boundary point k = (0, 1, 0)", "band_gap_with_spin_orbit_eV": 0.96, "least_direct_gap_with_spin_orbit_eV": 1.46}, "structure": {"cell": {"a": 4.145, "b": 13.995, "c": 10.439}, "sites": [["Ca", "4c", 0, 0.28, 0.25], ["Y", "4a", 0, 0, 0], ["Cu", "4c", 0, 0.518, 0.25], ["Te", "8f", 0, 0.3506, 0.5695], ["S", "4c", 0, 0.9287, 0.25]], "relaxed_in": "r²SCAN", "starting_structure": "a calculated one from the Open Quantum Materials Database"}, "ground_state": {"method": "r²SCAN", "program": "dft", "energy_above_hull_meV_per_atom": 67, "band_gap_eV": 0.8, "band_gap_with_spin_orbit_eV": 0.64, "magnetic_order": "none"}, "run_times": {"this_property": ["HSE06 single point with band energies (12 atoms, 81 k-points, bands at 4 k-points): 44 s on 16 vCPUs (AMD EPYC).", "HSE06 single point, 2 runs (12 atoms): 8 s (12 k-points) and 43 s (81 k-points) on 16 vCPUs (AMD EPYC).", "HSE06+SOC single point (12 atoms, 12 k-points): 88 s on 16 vCPUs (AMD EPYC).", "Together these used 49 vCPU-minutes."]}}